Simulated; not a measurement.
{"formula": "Hf5Fe3", "space_group": "P4/mmm", "property": "optical response and colour of a metal", "method": {"name": "r²SCAN", "program": "dft", "known_error": "In our tests on 21 metals, its reflectance near 633 nm missed the measured one by 4 percentage points in the median, but by 19 to 28 in copper, TiN and AuAl₂, and in an earlier test by 38 in VN."}, "notes": ["The spectrum is that of independent particles, without local fields or spin–orbit coupling. The free electrons' damping isn't calculated, but taken as 0.1 eV. The transitions between bands are smeared by 0.1 eV, and their lifetimes, which would smooth peaks and dips, are left out.", "A reflectance is a flat surface's at normal incidence, and the colour is that of its mirror reflection in daylight. They and ε are means over polarisations. The film is free-standing and has that mean ε, and the sunlight is AM1.5G. The sphere is far smaller than the wavelength, and a value for a range is a mean over photon energy. The dip is the lowest clear local minimum from 390 to 750 nm, and its place is only rough.", "These are the figures of the magnetic order that is given, and can change much with that order. The plasma energy and colour can be far off if the moments are false.", "The lowest plasmon is taken as the first energy at which ε₁ rises through zero with an ε₂ under 2, or under 5 if that zero is sharp. The strongest peak of energy loss can lie far higher. Over 8 eV ε₁ often grazes zero, so the plasmon can be many eV wide, and another zero could have counted. Its energy hasn't been tested against measurement.", "The remaining notes are on the crystal's structure and ground state.", "r²SCAN puts the magnetic metals Cr, Fe and Co too low in energy beside many of their compounds, so one that has been made can seem unstable, most of all where that element is among its competing phases.", "r²SCAN can give a metal moments that are too large, or that the real one lacks, and can choose the wrong order."], "structure": {"cell": {"a": 3.179, "c": 13.815}, "sites": [["Hf", "1a", 0, 0, 0], ["Hf", "2g", 0, 0, 0.224], ["Hf", "2h", 0.5, 0.5, 0.3878], ["Fe", "1b", 0, 0, 0.5], ["Fe", "2h", 0.5, 0.5, 0.1157]], "relaxed_in": "r²SCAN", "starting_structure": "a calculated one from the Alexandria database"}, "values": {"unscreened_plasma_energy_of_free_electrons_eV": 3.33, "least_unscreened_plasma_energy_over_polarisations_eV": 2.7, "polarisation_of_plasmon_and_onset": "across c", "lowest_plasmon_eV": 18.55, "interband_onset_eV": null, "reflectance_percent": {"450 nm": 47, "550 nm": 49, "633 nm": 56, "650 nm": 56}, "permittivity_at_633_nm": {"ε1": -0.05, "ε2": 22}, "dip_in_reflectance": {"wavelength_nm": 480, "reflectance_percent": 47}, "interband_ε2": {"0.5 eV": 41, "0.75 eV": 35, "1 eV": 34, "1.25 eV": 31, "1.5 eV": 28, "2 eV": 21, "3 eV": 18, "5 eV": 9.9}, "plasmonic_quality_−ε1/ε2_at_633_nm": 0.0, "colour_CIELAB": {"L*": 76, "a*": 4, "b*": 3, "C*": 5}, "sunlight_absorbed_by_an_opaque_piece_percent": 44, "daylight_through_a_10_nm_film_percent": 25, "width_of_hyperbolic_range_eV": 0.0, "absorption_of_a_small_sphere_in_water_um2_per_um3": {"400 to 700 nm": 13, "700 to 1350 nm": 4.5}, "mean_interband_ε2_from_800_to_2500_nm": 33}, "ground_state": {"method": "r²SCAN", "program": "dft", "energy_above_hull_meV_per_atom": 93, "magnetic_order": "ferromagnetic"}, "notes_on_the_results": {"notes": ["The free electrons' plasma energy is 3.33 eV (3.6 across c and 2.7 along c). The plasmon is given for light polarised across c, where the crystal conducts best. That polarisation's ε₁ first rises through zero at 0.62 eV, but with an ε₂ of 39 that is too damped to count as a plasmon. The lowest zero that is sharp, or has little loss, is the plasmon at 18.55 eV.", "For light polarised across c, the ε₂ of the transitions between bands is already over 1 at 0.3 eV, the lowest energy that is looked at, so no onset is given. A clear window, in which it stays under 1 just above the plasmon, is looked for only where the plasmon lies under 5 eV.", "At 633 nm, by axis, ε is 1.1 + 23i across c and −2.3 + 21i along c.", "The absorption of a small sphere of it in water has no strong, clear peak between 0.5 and 5 eV, but rises to 53 μm² per μm³ by 5 eV. The sphere's plasmon needs ε₁ near −3.5 and a small ε₂.", "From 1.64 eV to 2.18 eV, ε₁ is negative for one polarisation and positive for another, and that is the widest of several such stretches. But to count as hyperbolic it has to be larger in size than ε₂ in both, and no such range is 0.05 eV wide. Within that stretch it comes nearest at 1.81 eV, where ε is 1.9 + 25i across c and −1.8 + 25i along c."]}, "run_times": {"this_property": ["r²SCAN single point with independent-particle optics (8 atoms, 676 k-points, 338-point k-mesh for the optics, 177 bands, k·p interpolation between the k-points, spin-polarised): 2.7 min on 4 vCPUs (AMD EPYC)."]}}